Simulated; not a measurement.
{"material": "amorphous Al₇₈Zr₂₂ oxide", "family": "amorphous high-κ oxides", "design": {"base": "Al", "second": "Zr", "second_percent": 22, "third": null, "third_percent": 0, "fourth": null, "fourth_percent": 0, "nitrogen": 0}, "nominal_atomic_percent": {"Al": 29.89, "O": 61.69, "Zr": 8.43}, "method": "The learned potential PET-MAD-S 1.6 cooled 6 melts of about 100 atoms (starting temperature 3500 to 4100 K) at 76 to 90 K/ps, with its pressure corrected to DFT's, to 45% of their starting temperature, and then to 300 K in a few ps. r²SCAN+rVV10 then relaxed each glass's atoms and volume at 0 K. Springs kept the hot anions from pairing. So fast a quench leaves more disorder than a real glass has, and the composition may really crystallise or unmix. VASP then calculated the cells in r²SCAN+rVV10 at one k-point, without spin. A cell counts as relaxed if no force is over 0.15 eV/Å. A learned potential proposes how the ions follow a strain or a field, and directions in which it slides are pinned. That can leave one cell's modulus a fifth too high. The moduli are Voigt's averages, an upper bound. Neighbours are counted within 1.32 times the cation's usual distance to its three nearest anions, and their means are over the cations. The mean bond length averages each kind of bond's median. The formation energy is from the elements' crystals and molecules, whose runs had their own cutoff and k-meshes, with no correction. The electrons' responses are plain r²SCAN's. The spectrum is of independent electrons on a finer mesh, with the empty bands raised by HSE06's shift. Tauc's line is fitted where α is 30,000 to 200,000 per cm, and no gap is given where it ends well below the cells' lowest transitions. The index is at 633 nm, from ε∞ in a finite field, with that spectrum's dispersion.", "check_against_measurements": {"summary": "Against measurements on dense films and bulk glasses of oxides and oxynitrides, this method's mean error, and its root-mean-square error in a change, were: density 1% low and 5% (45 cases); Young's modulus 18% low and 21% (29 cases); index 1% high and 3% (34 cases); dielectric constant κ 3% low and 37% (76 cases); Tauc gap 13% low and 23% (31 cases, and 1 with no value). Over amorphous materials of all sorts, they were 1% high and 2% for 50 bond lengths, and 1% high and 13% for 53 coordination numbers. No formation energy or thermal conductivity was compared.", "properties": {"density": {"bar": "met", "least_change_taken_as_resolved": "12%"}, "Young's modulus": {"bar": "missed, with an error in a change of 21% (23% among films), against a bar of 11% and 64% for predicting no change", "least_change_taken_as_resolved": "26%"}, "refractive index": {"bar": "missed, with an error in a change of 4.1% among films, against a bar of 3.5% and 19% for predicting no change", "least_change_taken_as_resolved": "7%"}, "dielectric constant κ": {"bar": "missed, with an error in a change of 37% (45% among films), against a bar of 15% and 90% for predicting no change", "least_change_taken_as_resolved": "57%"}, "Tauc gap": {"bar": "missed, with an error in a change of 23%, against a bar of 9% and 39% for predicting no change", "least_change_taken_as_resolved": "26%"}, "mean bond length": {"bar": "missed, with an error in a change of 2.7% among films, against a bar of 2% and 22% for predicting no change", "least_change_taken_as_resolved": "4%"}, "mean coordination number": {"bar": "missed, with an error in a change of 13% (15% among films), against a bar of 10% and 69% for predicting no change", "least_change_taken_as_resolved": "17%"}}}, "density_g_per_cm3": {"mean": 3.825, "standard_error": 0.05, "cells": 6}, "youngs_modulus_gpa": {"mean": 149.744, "standard_error": 11.299, "cells": 6}, "refractive_index": {"mean": 1.821, "standard_error": 0.012, "cells": 4}, "static_dielectric_constant": {"mean": 12.597, "standard_error": 0.462, "cells": 4}, "tauc_gap_ev": {"mean": 5.56, "standard_error": 0.046, "cells": 4}, "mean_coordination": {"mean": 5.069, "standard_error": 0.076, "cells": 6}, "mean_bond_length_angstrom": {"mean": 1.901, "standard_error": 0.006, "cells": 6}, "formation_energy_ev_per_atom": {"mean": -3.321, "standard_error": 0.008, "cells": 6}, "reuss_lower_bound_on_youngs_modulus_gpa": 132.526, "neighbours": {"Al": {"O": {"number": 4.706, "median_distance_angstrom": 1.814}}, "O": {"Al": {"number": 2.277, "median_distance_angstrom": 1.814}, "Zr": {"number": 0.871, "median_distance_angstrom": 2.129}}, "Zr": {"O": {"number": 6.353, "median_distance_angstrom": 2.129}}}, "spectrum": {"note": "Near and below the gap it includes the defect states that so fast a quench leaves.", "photon_energy_ev": [4.6, 5.1, 5.6, 6.1, 6.6, 7.1, 7.6, 8.1, 8.6], "epsilon_2": [0.0, 0.0, 0.024, 0.24, 0.767, 1.405, 2.08, 2.282, 2.588]}, "notes_on_the_results": {"remarks": ["HSE06's highest filled and lowest empty levels at Γ, which may be a defect's, lie 5.71, 5.56, 5.25, 5.69 eV apart in the cells. It puts the six levels on each side of the gap 1.21 eV further apart, on average, than r²SCAN does.", "Tauc's line is fitted to the cells' mean r²SCAN spectrum of independent electrons, raised by that much, where α is 30,000 to 200,000 cm⁻¹. α first reaches 10,000 cm⁻¹ at 5.80 eV and 100,000 cm⁻¹ at 6.55 eV.", "The cells' own indices are 1.785, 1.841, 1.835, 1.821, and those cells' mean density is 3.861 g/cm³."]}, "run_times": ["melt and quench on the learned potential PET-MAD-S 1.6, 3 runs (99 atoms): 5,628 to 5,799 s each on 4 vCPUs (Intel Xeon).", "r²SCAN+rVV10 relaxation in VASP, 6 runs (99 to 102 atoms): 320 to 523 s each on 16 vCPUs (AMD EPYC).", "r²SCAN response to a field in VASP, 4 runs (99 to 102 atoms): 550 to 1,236 s each on 16 vCPUs (AMD EPYC, Intel Xeon).", "r²SCAN+rVV10 force constants in VASP, 4 runs (99 to 102 atoms): 390 to 1,020 s each on 16 vCPUs (AMD EPYC, Intel Xeon).", "r²SCAN+rVV10 elastic constants in VASP, 6 runs (99 to 102 atoms): 519 to 881 s each on 16 vCPUs (AMD EPYC, Intel Xeon).", "HSE06 levels in VASP, 4 runs (99 to 102 atoms): 122 to 187 s each on 16 vCPUs (AMD EPYC).", "r²SCAN optical spectrum in VASP, 4 runs (99 to 102 atoms): 349 to 625 s each on 16 vCPUs (AMD EPYC).", "melt and quench on the learned potential PET-MAD-S 1.6 (with VASP's single points, to correct its pressure), 3 runs (102 atoms): 7,954 to 7,985 s each on 4 vCPUs (AMD EPYC)."]}